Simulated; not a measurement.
{"series": "Ions by the loss of X from FeCp(CO)2X, in the gas", "what_changes": "the ligand X", "about": "These values are gathered from the members' own records, and the series may have further members that aren't given here. A pair of members is compared in the methods that have both. The methods disagree on it if two put it in opposite orders, each by more than any stated margin, and it's otherwise too close to tell if one is within that margin. Signs are counted likewise. A percentage is null where the mean size is within the margin. Agreement between methods doesn't show that they're right.", "quantities": [{"quantity": "the threshold at 0 K of dissociative attachment, with the electron on what is lost, in eV", "methods_and_checks": ["A threshold is the least energy that an electron has to bring for the parts at rest, with no barrier or resonance calculated, and a negative one means that the step gives out energy. Single points in PySCF, in a triple-zeta basis with diffuse functions (quadruple zeta for CCSD(T)), on ωB97X-D3(BJ) structures, with a shared spin–orbit shift and, unless the value is vertical, zero-point energy. A member may never have been made. Each ion has the lowest form that any start reached. Other isomers weren't searched for, and may lie lower. Thresholds of attachment aren't checked against measurements."], "members": [{"member": "e⁻ + FeCpH(CO)2 → FeCp(CO)2 + H⁻ (X = H)", "note": "In the reference determinant of B2GP-PLYP-D3(BJ), FeCp(CO)2 is a mixture of spins (⟨S²⟩ is 1.00, against 0.75 for a pure doublet), which makes B2GP-PLYP-D3(BJ) less sure.", "ωB97M-V": 1.84, "PBE0-D3(BJ)": 1.89, "r²SCAN-D4": 2.01, "B2GP-PLYP-D3(BJ)": 2.54}, {"member": "e⁻ + FeCpMe(CO)2 → FeCp(CO)2 + CH3⁻ (X = Me)", "note": "In the reference determinant of B2GP-PLYP-D3(BJ), FeCp(CO)2 is a mixture of spins (⟨S²⟩ is 1.00, against 0.75 for a pure doublet), which makes B2GP-PLYP-D3(BJ) less sure.", "ωB97M-V": 1.76, "PBE0-D3(BJ)": 1.76, "r²SCAN-D4": 1.87, "B2GP-PLYP-D3(BJ)": 2.14}, {"member": "e⁻ + FeCpEt(CO)2 → FeCp(CO)2 + C2H5⁻ (X = Et)", "note": "In the reference determinant of B2GP-PLYP-D3(BJ), FeCp(CO)2 is a mixture of spins (⟨S²⟩ is 1.00, against 0.75 for a pure doublet), which makes B2GP-PLYP-D3(BJ) less sure.", "ωB97M-V": 1.92, "PBE0-D3(BJ)": 1.91, "r²SCAN-D4": 2.05, "B2GP-PLYP-D3(BJ)": 2.36}, {"member": "e⁻ + FeCp(SiH3)(CO)2 → FeCp(CO)2 + SiH3⁻ (X = SiH3, silyl)", "note": "The double hybrid lies 0.94 eV outside the other functionals' range for this value. Either side may be wrong, as where one determinant describes a species badly. In the reference determinant of B2GP-PLYP-D3(BJ), FeCp(CO)2 is a mixture of spins (⟨S²⟩ is 1.00, against 0.75 for a pure doublet), which makes B2GP-PLYP-D3(BJ) less sure.", "ωB97M-V": 1.05, "PBE0-D3(BJ)": 1.09, "r²SCAN-D4": 1.24, "B2GP-PLYP-D3(BJ)": 2.19}, {"member": "e⁻ + FeCpCl(CO)2 → FeCp(CO)2 + Cl⁻ (X = Cl)", "note": "In the reference determinant of B2GP-PLYP-D3(BJ), FeCp(CO)2 is a mixture of spins (⟨S²⟩ is 1.00, against 0.75 for a pure doublet), which makes B2GP-PLYP-D3(BJ) less sure.", "ωB97M-V": -0.51, "PBE0-D3(BJ)": -0.65, "r²SCAN-D4": -0.59, "B2GP-PLYP-D3(BJ)": -0.73}], "agreement": {"margin": 0.05, "all methods": {"on_each_member's_sign": {"agree": 5, "disagree": 0}, "on_each_pair's_order": {"agree": 8, "disagree": 1, "too_close_to_tell": 1}}, "PBE0-D3(BJ) against ωB97M-V": {"on_each_member's_sign": {"agree": 5, "disagree": 0}, "on_each_pair's_order": {"agree": 9, "disagree": 0, "too_close_to_tell": 1}, "mean_difference": -0.012, "mean_absolute_difference_as_percent_of_the_mean_size": 3.4, "mean_absolute_difference_in_changes_between_members_as_percent_of_their_mean_size": 7.6}, "r²SCAN-D4 against ωB97M-V": {"on_each_member's_sign": {"agree": 5, "disagree": 0}, "on_each_pair's_order": {"agree": 9, "disagree": 0, "too_close_to_tell": 1}, "mean_difference": 0.104, "mean_absolute_difference_as_percent_of_the_mean_size": 9.6, "mean_absolute_difference_in_changes_between_members_as_percent_of_their_mean_size": 10.6}, "B2GP-PLYP-D3(BJ) against ωB97M-V": {"on_each_member's_sign": {"agree": 5, "disagree": 0}, "on_each_pair's_order": {"agree": 8, "disagree": 1, "too_close_to_tell": 1}, "mean_difference": 0.488, "mean_absolute_difference_as_percent_of_the_mean_size": 40.7, "mean_absolute_difference_in_changes_between_members_as_percent_of_their_mean_size": 53.8}}}, {"quantity": "the threshold at 0 K of dissociative ionisation, in eV", "methods_and_checks": ["A threshold is the least energy that an electron has to bring for the parts at rest, with no barrier or resonance calculated, and a negative one means that the step gives out energy. Single points in PySCF, in a triple-zeta basis with diffuse functions (quadruple zeta for CCSD(T)), on ωB97X-D3(BJ) structures, with a shared spin–orbit shift and, unless the value is vertical, zero-point energy. A member may never have been made. Each ion has the lowest form that any start reached. Other isomers weren't searched for, and may lie lower. The check that follows covers only the members that are marked as within it. On 16 measured thresholds of dissociative ionisation (of halomethanes, three hydrides and three carbonyls), ωB97M-V is off by a mean of 0.25 eV (2.1%), which passes the limit of 3% that was set beforehand, as do its trends."], "members": [{"member": "e⁻ + FeCpH(CO)2 → FeCp(CO)2⁺ + H + 2 e⁻ (X = H)", "ωB97M-V": 9.43, "PBE0-D3(BJ)": 9.47, "r²SCAN-D4": 10.09, "B2GP-PLYP-D3(BJ)": 10.56}, {"member": "e⁻ + FeCpMe(CO)2 → FeCp(CO)2⁺ + CH3 + 2 e⁻ (X = Me)", "ωB97M-V": 8.64, "PBE0-D3(BJ)": 8.69, "r²SCAN-D4": 9.15, "B2GP-PLYP-D3(BJ)": 9.6}, {"member": "e⁻ + FeCpEt(CO)2 → FeCp(CO)2⁺ + C2H5 + 2 e⁻ (X = Et)", "ωB97M-V": 8.49, "PBE0-D3(BJ)": 8.52, "r²SCAN-D4": 9.02, "B2GP-PLYP-D3(BJ)": 9.54}, {"member": "e⁻ + FeCp(SiH3)(CO)2 → FeCp(CO)2⁺ + SiH3 + 2 e⁻ (X = SiH3, silyl)", "note": "The double hybrid lies 1.03 eV outside the other functionals' range for this value. Either side may be wrong, as where one determinant describes a species badly.", "ωB97M-V": 9.32, "PBE0-D3(BJ)": 9.4, "r²SCAN-D4": 9.92, "B2GP-PLYP-D3(BJ)": 10.94}, {"member": "e⁻ + FeCpCl(CO)2 → FeCp(CO)2⁺ + Cl + 2 e⁻ (X = Cl)", "ωB97M-V": 9.9, "PBE0-D3(BJ)": 9.87, "r²SCAN-D4": 10.39, "B2GP-PLYP-D3(BJ)": 10.29}], "agreement": {"margin": 0.05, "all methods": {"on_each_member's_sign": {"agree": 5, "disagree": 0}, "on_each_pair's_order": {"agree": 7, "disagree": 3}}, "PBE0-D3(BJ) against ωB97M-V": {"on_each_member's_sign": {"agree": 5, "disagree": 0}, "on_each_pair's_order": {"agree": 10, "disagree": 0}, "mean_difference": 0.034, "mean_absolute_difference_as_percent_of_the_mean_size": 0.5, "mean_absolute_difference_in_changes_between_members_as_percent_of_their_mean_size": 6.6}, "r²SCAN-D4 against ωB97M-V": {"on_each_member's_sign": {"agree": 5, "disagree": 0}, "on_each_pair's_order": {"agree": 10, "disagree": 0}, "mean_difference": 0.558, "mean_absolute_difference_as_percent_of_the_mean_size": 6.1, "mean_absolute_difference_in_changes_between_members_as_percent_of_their_mean_size": 11.9}, "B2GP-PLYP-D3(BJ) against ωB97M-V": {"on_each_member's_sign": {"agree": 5, "disagree": 0}, "on_each_pair's_order": {"agree": 7, "disagree": 3}, "mean_difference": 1.03, "mean_absolute_difference_as_percent_of_the_mean_size": 11.2, "mean_absolute_difference_in_changes_between_members_as_percent_of_their_mean_size": 72.9}}}, {"quantity": "the threshold at 0 K of dissociative attachment, with the electron on what remains, in eV", "methods_and_checks": ["A threshold is the least energy that an electron has to bring for the parts at rest, with no barrier or resonance calculated, and a negative one means that the step gives out energy. Single points in PySCF, in a triple-zeta basis with diffuse functions (quadruple zeta for CCSD(T)), on ωB97X-D3(BJ) structures, with a shared spin–orbit shift and, unless the value is vertical, zero-point energy. A member may never have been made. Each ion has the lowest form that any start reached. Other isomers weren't searched for, and may lie lower. Thresholds of attachment aren't checked against measurements."], "members": [{"member": "e⁻ + FeCpH(CO)2 → FeCp(CO)2⁻ + H (X = H)", "note": "The double hybrid lies 0.97 eV outside the other functionals' range for this value. Either side may be wrong, as where one determinant describes a species badly.", "ωB97M-V": 1.58, "PBE0-D3(BJ)": 1.35, "r²SCAN-D4": 1.29, "B2GP-PLYP-D3(BJ)": 0.32}, {"member": "e⁻ + FeCpMe(CO)2 → FeCp(CO)2⁻ + CH3 (X = Me)", "note": "The double hybrid lies 0.98 eV outside the other functionals' range for this value. Either side may be wrong, as where one determinant describes a species badly.", "ωB97M-V": 0.79, "PBE0-D3(BJ)": 0.56, "r²SCAN-D4": 0.34, "B2GP-PLYP-D3(BJ)": -0.64}, {"member": "e⁻ + FeCpEt(CO)2 → FeCp(CO)2⁻ + C2H5 (X = Et)", "note": "The double hybrid lies 0.91 eV outside the other functionals' range for this value. Either side may be wrong, as where one determinant describes a species badly.", "ωB97M-V": 0.65, "PBE0-D3(BJ)": 0.4, "r²SCAN-D4": 0.21, "B2GP-PLYP-D3(BJ)": -0.7}, {"member": "e⁻ + FeCp(SiH3)(CO)2 → FeCp(CO)2⁻ + SiH3 (X = SiH3, silyl)", "ωB97M-V": 1.47, "PBE0-D3(BJ)": 1.28, "r²SCAN-D4": 1.11, "B2GP-PLYP-D3(BJ)": 0.7}, {"member": "e⁻ + FeCpCl(CO)2 → FeCp(CO)2⁻ + Cl (X = Cl)", "note": "ωB97M-V lies 0.31 eV outside the other functionals' range for this value, so the main value is unsure. In smaller compounds of transition metals where it did so, CCSD(T) usually lay towards the others. The double hybrid lies 1.53 eV outside the other functionals' range for this value. Either side may be wrong, as where one determinant describes a species badly.", "ωB97M-V": 2.05, "PBE0-D3(BJ)": 1.75, "r²SCAN-D4": 1.58, "B2GP-PLYP-D3(BJ)": 0.05}], "agreement": {"margin": 0.05, "all methods": {"on_each_member's_sign": {"agree": 2, "disagree": 2, "too_close_to_tell": 1}, "on_each_pair's_order": {"agree": 7, "disagree": 3}}, "PBE0-D3(BJ) against ωB97M-V": {"on_each_member's_sign": {"agree": 5, "disagree": 0}, "on_each_pair's_order": {"agree": 10, "disagree": 0}, "mean_difference": -0.24, "mean_absolute_difference_as_percent_of_the_mean_size": 18.3, "mean_absolute_difference_in_changes_between_members_as_percent_of_their_mean_size": 6.7}, "r²SCAN-D4 against ωB97M-V": {"on_each_member's_sign": {"agree": 5, "disagree": 0}, "on_each_pair's_order": {"agree": 10, "disagree": 0}, "mean_difference": -0.402, "mean_absolute_difference_as_percent_of_the_mean_size": 30.7, "mean_absolute_difference_in_changes_between_members_as_percent_of_their_mean_size": 12.5}, "B2GP-PLYP-D3(BJ) against ωB97M-V": {"on_each_member's_sign": {"agree": 2, "disagree": 2, "too_close_to_tell": 1}, "on_each_pair's_order": {"agree": 7, "disagree": 3}, "mean_difference": -1.36, "mean_absolute_difference_as_percent_of_the_mean_size": 104.1, "mean_absolute_difference_in_changes_between_members_as_percent_of_their_mean_size": 73.3}}}]}